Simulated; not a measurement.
{"formula": "CaAuAl", "space_group": "P2_1/m", "property": "Mössbauer parameters", "of": {"nucleus": "197Au"}, "method": {"name": "r²SCAN", "program": "dft", "known_error": "Those of linear gold(I) were 11 to 38% too small, and those of square-planar gold(III) up to 1.9 mm/s off, most of all where the measured one is near zero."}, "notes": ["Spin–orbit coupling is left out, which can move the gradients at and beside Au. In our tests it moved some heavy elements' by next to nothing, and Bi's in Bi₂Se₃ by over half.", "The line was fitted to shifts from −1.47 to +2.45 mm/s, so one outside that range may be further off."], "caution": "The crystal's structure or ground state is in some doubt; see the notes after the results.", "values": {"sites": {"Au1": {"isomer_shift_mm_per_s": null, "quadrupole_splitting_mm_per_s": 2.55, "Vzz_1e21_V_per_m2": 23.8, "asymmetry": 0.25, "Vzz_axis": "at 82° to its shortest bond (to Al)"}, "Au2": {"isomer_shift_mm_per_s": null, "quadrupole_splitting_mm_per_s": 3.35, "Vzz_1e21_V_per_m2": 31.0, "asymmetry": 0.33, "Vzz_axis": "towards a neighbouring Ca"}, "Au3": {"isomer_shift_mm_per_s": null, "quadrupole_splitting_mm_per_s": 3.09, "Vzz_1e21_V_per_m2": 29.0, "asymmetry": 0.21, "Vzz_axis": "along b"}}}, "structure": {"cell": {"a": 7.26, "b": 4.37, "c": 12.104, "beta": 91.16}, "sites": [["Ca", "2e", 0.0097, 0.25, 0.3722], ["Ca", "2e", 0.1483, 0.25, 0.0769], ["Ca", "2e", 0.5139, 0.25, 0.2965], ["Au", "2e", 0.2875, 0.25, 0.5716], ["Au", "2e", 0.7166, 0.25, 0.0946], ["Au", "2e", 0.7774, 0.25, 0.7556], ["Al", "2e", 0.1593, 0.25, 0.7967], ["Al", "2e", 0.51, 0.25, 0.9146], ["Al", "2e", 0.6589, 0.25, 0.5432]], "relaxed_in": "r²SCAN", "starting_structure": "a calculated one from the Alexandria database"}, "ground_state": {"method": "r²SCAN", "program": "dft", "energy_above_hull_meV_per_atom": 31, "magnetic_order": "none"}, "notes_on_the_results": {"notes": ["The parameters are for atoms at rest. Velocities are for the γ ray of 77.3 keV. The splitting has the sign of eQVzz, for the ground level's tabulated quadrupole moment Q of +547 mb (Stone, IAEA, INDC(NDS)-0833, 2021). A site's number counts its element's sites in the structure's order.", "At Au1 the isomer shift comes out as +5.69 mm/s.", "At Au2 the isomer shift comes out as +5.36 mm/s.", "At Au3 the isomer shift comes out as +5.92 mm/s.", "By Löwdin's projections in the DFT code, Au1's d orbitals hold 9.59 electrons, and dxy + dx²−y² − (dxz + dyz)/2 − dz² is −0.02, with z along the axis of Vzz; Au2's d orbitals hold 9.56 electrons, and dxy + dx²−y² − (dxz + dyz)/2 − dz² is −0.06, with z along the axis of Vzz; Au3's d orbitals hold 9.61 electrons, and dxy + dx²−y² − (dxz + dyz)/2 − dz² is −0.02, with z along the axis of Vzz. These counts move charge from anions to cations, so they compare only between sites with like neighbours, and to about 0.03 electron. A positive imbalance makes Vzz more positive, but uneven p orbitals, which aren't counted, often outweigh it.", "The isomer shift is against a source in Pt, from the density at the nucleus by a straight line that is fitted to the measured shifts of 12 sites. It misses those by nearly a fifth of their range, so the shift isn't given as a value.", "The remaining notes are on the crystal's structure and ground state.", "The crystal lies 31 meV per atom above another structure of this formula, one from the Materials Project in space group Pnma."]}, "run_times": {"this_property": ["r²SCAN single point with electric field gradients (18 atoms, 504 k-points): 79 s on 16 vCPUs (Intel Xeon).", "r²SCAN single point with electric field gradients on a coarser k-mesh as a check (18 atoms, 224 k-points): 47 s on 4 vCPUs (Intel Xeon).", "r²SCAN single point (18 atoms, 224 k-points): 50 s on 16 vCPUs (Intel Xeon).", "Together these used 38 vCPU-minutes."]}}